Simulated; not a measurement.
{"material": "amorphous Si₆₆Al₃₄ oxynitride with 40% N", "nominal_atomic_percent": {"Al": 13.47, "N": 24.16, "O": 36.24, "Si": 26.14}, "how_its_cells_were_made": "The learned potential PET-MAD-S 1.6 cooled 6 melts of about 98 atoms (starting temperature 3800 to 4100 K) at 83 to 91 K/ps, with its pressure corrected to DFT's, to 45% of their starting temperature, and then to 300 K in a few ps. VASP, in r²SCAN+rVV10 without spin, then relaxed each glass's atoms and volume at 0 K. Springs kept the hot anions from pairing. So fast a quench leaves more disorder than a real glass has, and the composition may really crystallise or unmix.", "cells": 6, "density": {"method": "The volume that VASP's r²SCAN+rVV10 gave after the learned potential's quench.", "known_error": "It was 4% from the measured density (root mean square) in 45 oxide glasses and dense films.", "g_per_cm3": 2.85}, "thermal_conductivity": {"method": "Calculated by the harmonic theory of Allen and Feldman, in r²SCAN+rVV10 without spin, by our plane-wave PAW DFT code. That relaxed each cell's atoms again at its volume, to 0.003 eV/Å, and found its force constants by perturbation theory, at 500 eV and Γ. They were interpolated to 4×4×4 wavevectors, with the long-ranged forces of the Born charges. A mode's diffusivity sums its couplings to the others by the heat flux, and we gave that sum's delta function a Gaussian's standard deviation of 1.6 to 1.7 meV, which is four spacings of the lower half of the modes. The modes have Bose–Einstein statistics, and the structure is frozen at every temperature. Anharmonicity, the long free paths of sound waves, any electrons' heat and a film's interfaces are left out.", "known_error": "It usually reads low, and it failed its check on films. For about 55 bulk oxide glasses at room temperature, it gave a median 0.8 of the measured value, and 0.65 to 1.1 for eight in ten. About a quarter of those were measured as diffusivities, which we multiplied by our own heat capacities. For 19 oxide and nitride films the median was 0.8 too, but that range was 0.5 to 1.6, and it predicted the changes between one laboratory's films no better than assuming none. In–Zn and In–Ga–Zn oxides read 0.45 to 0.75, and no oxide of Hf or Zr could be checked. Other temperatures are nearly unchecked, and the cold values can be much lower still, as Si₃N₄'s was at 100 K.", "numerical_tests": "In tests on three to fourteen oxide cells each, other k-points, a higher cutoff or HSE06 moved the value at 300 K by under 2%. Twice the atoms moved Al₂O₃'s by 2%, and SiO₂'s by −1 ± 8%. VASP's force constants, with our own sum, agreed within 3% in two cells.", "at_300_k_w_per_m_k": 1.17, "its_standard_error_over_the_cells": 0.02, "by_cell_at_300_k_w_per_m_k": {"1": 1.18, "2": 1.21, "3": 1.15, "4": 1.06, "5": 1.23, "6": 1.19}, "thermal_diffusivity_at_300_k_mm2_per_s": 0.56, "by_temperature_w_per_m_k": {"100 K": 0.471, "150 K": 0.728, "200 K": 0.921, "250 K": 1.06, "300 K": 1.17, "400 K": 1.32, "500 K": 1.4, "600 K": 1.46}}, "minimum_thermal_conductivity": {"method": "Cahill and Pohl's formula, for comparison, with the speeds of sound from Voigt's averages of VASP's r²SCAN+rVV10 elastic constants. For those a learned potential proposed how the ions follow a strain.", "known_error": "For about 75 oxides and nitrides, the value at 300 K was a median 1.0 times the measured one, and 0.7 to 1.6 for eight in ten. Such cells' Young's moduli average about a fifth under the measured ones, so the speeds are probably a tenth low.", "longitudinal_and_transverse_speeds_km_per_s": [8.07, 4.67], "at_300_k_w_per_m_k": 1.4, "at_high_temperature_w_per_m_k": 1.9}, "thermodynamics": {"method": "Our harmonic sums over the same r²SCAN+rVV10 modes of our DFT code, at constant volume.", "known_error": "They weren't checked against measurements. They leave out anharmonicity, expansion, the glass transition and the configurational entropy.", "heat_capacity_j_per_g_k": {"100 K": 0.213, "150 K": 0.371, "200 K": 0.512, "250 K": 0.632, "300 K": 0.732, "400 K": 0.881, "500 K": 0.978, "600 K": 1.04}, "vibrational_entropy_at_300_k_j_per_k_and_mole_of_atoms": 12.2, "zero_point_energy_mev_per_atom": 103.0}, "vibrations": {"method": "Our sums over the same harmonic r²SCAN+rVV10 modes and Allen–Feldman diffusivities of our DFT code, with the cells pooled. A participation ratio is 1 where all atoms share a mode's energy equally.", "known_error": "They weren't checked against measurements. In four cells of various glasses, VASP's wavenumbers agreed within about 5 cm⁻¹ (root mean square). So small a cell describes the lowest band poorly, and overstates a localised mode's participation ratio.", "columns": ["per cent of the modes", "their mean diffusivity in mm²/s", "per cent of the conductivity at 300 K", "their mean participation ratio at Γ", "per cent of the infrared intensity at Γ, by the Born charges of every cell"], "by_wavenumber_per_cm": {"0 to 100": [2.3, 1.339, 9.3, 0.28, 0.2], "100 to 200": [10.0, 0.789, 22.8, 0.45, 1.2], "200 to 300": [12.9, 0.664, 23.0, 0.47, 2.4], "300 to 400": [13.7, 0.566, 18.6, 0.48, 5.0], "400 to 500": [11.4, 0.447, 10.7, 0.46, 7.4], "500 to 600": [8.5, 0.406, 6.0, 0.4, 7.3], "600 to 700": [8.2, 0.352, 4.2, 0.36, 8.6], "700 to 800": [8.5, 0.235, 2.3, 0.28, 13.0], "800 to 900": [7.0, 0.199, 1.2, 0.2, 16.7], "900 to 1000": [6.1, 0.191, 0.8, 0.16, 15.8], "1000 to 1100": [6.0, 0.225, 0.7, 0.15, 13.2], "1100 to 1200": [4.2, 0.219, 0.4, 0.1, 7.0], "1200 to 1300": [1.0, 0.09, 0.0, 0.03, 2.1], "1300 to 1400": [0.1, 0.029, 0.0, 0.02, 0.1]}}, "dielectric_response": {"method": "Perturbation theory in r²SCAN+rVV10 by our DFT code, on a shifted 2×2×2 mesh, with the ions' part from the harmonic modes at Γ. One soft mode can dominate that part in a cell, so these are medians over every cell.", "known_error": "These weren't themselves checked against measurements. In 356 oxide cells both constants were a median 2% above those of a method in VASP, whose static constant erred by about 25% against measured oxides. That one was 1.6 to 1.8 times too high for five of nine films with much La or Zr, and only 0.4 to 0.6 of the four highest measured constants, those of Nb₂O₅, SrTa₂O₆, LaLuO₃ and a bismuth borate.", "electronic_dielectric_constant": 3.12, "static_dielectric_constant": 7.62, "mean_born_charges_e": {"Al": 2.74, "N": -2.21, "O": -1.86, "Si": 3.2}}, "run_times": ["r²SCAN+rVV10 relaxation, perturbation theory with a field and Allen–Feldman sums in our DFT code, 6 runs (96 to 101 atoms): 323 to 394 s each on 16 vCPUs (AMD EPYC)."]}